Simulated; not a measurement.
{"formula": "Na10CaSi12", "space_group": "I-43m", "property": "spin–orbit splittings at the band edges", "method": {"name": "r²SCAN with spin–orbit coupling", "program": "dft", "known_error": "In our tests on 11 semiconductors with no atom heavier than tellurium, r²SCAN's split-off energies were typically 5% under the measured ones (in Carrier and Wei, arXiv:cond-mat/0403409), while its gaps are usually too narrow, and its spin splittings have had only one test against measurement (Sakano et al., arXiv:1205.3005)."}, "notes": ["The bands, and so the gap, were made self-consistent with spin–orbit coupling, with no atom moved.", "Coordinates of k are in the reciprocal axes of the conventional cell.", "The remaining notes are on the crystal's structure and ground state.", "The gap in r²SCAN is typically 20 to 30% too narrow, by our tests."], "structure": {"cell": {"a": 10.14}, "sites": [["Na", "8c", 0.2007, 0.2007, 0.2007], ["Na", "12d", 0.25, 0.5, 0], ["Ca", "2a", 0, 0, 0], ["Si", "24g", 0.0851, 0.0851, 0.7396]], "relaxed_in": "r²SCAN", "starting_structure": "a guess, made by putting other elements into another crystal's structure, and relaxing or resizing it with learned potentials"}, "values": {"r²SCAN_gap_without_the_coupling_eV": 1.17, "r²SCAN_gap_with_the_coupling_eV": 1.17, "valence_top_at": "near k = (0.12, 0, 0)", "conduction_bottom_at": "N", "valence_spin_splitting_meV": 0, "valence_spin_splitting_coefficient_α_eV_Å": "under 0.05", "conduction_spin_splitting_meV": 0, "conduction_spin_splitting_coefficient_α_eV_Å": "under 0.05"}, "ground_state": {"method": "r²SCAN", "program": "dft", "energy_above_hull_meV_per_atom": 12, "magnetic_order": "none"}, "notes_on_the_results": {"notes": ["Without the coupling, neither edge is a threefold level that lies clear of the other bands, so no split-off energy is given.", "Spins at the valence edge: the band's two branches lie within 1 meV of each other. Near Γ they have no splitting that is linear in k, or one with a coefficient under 0.05 eV Å.", "Spins at the conduction edge: the band's two branches lie within 1 meV of each other. Near N they have no splitting that is linear in k, or one with a coefficient under 0.05 eV Å."]}, "run_times": {"this_property": ["r²SCAN+SOC single point with band energies (23 atoms, 3×3×3 k-mesh, with a search for the band edges over many further k-points): 57 s on 16 vCPUs (Intel Xeon)."]}}